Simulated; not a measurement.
{"formula": "SrFeOS", "space_group": "P2_1/m", "property": "magnetic ground state among collinear orders", "method": {"name": "r²SCAN", "program": "dft", "known_error": "On insulators without a U in our tests, it told rightly whether a magnet has a net moment or is an antiferromagnet in 124 of 135, missed measured ordered moments by 0.4 μB on average, and gave an order to 9 of 22 that really have none. Its competing phases and elements may have used one too. Put on one zero, their energies agreed within 0.13 meV per atom in nine of ten, but about one magnetic run in fifty ended in another state."}, "notes": ["The moments are spins alone, and a site's is that within a sphere whose radius is about 0.4 of its atom's shortest bond.", "r²SCAN puts the magnetic metals Cr, Fe and Co too low in energy beside many of their compounds, so this crystal's energy above the hull may be too high."], "caution": "Some of these results are doubtful; see the notes after them.", "values": {"magnetic_order": "antiferromagnetic", "kind_of_order_is_decided_in_this_method": false, "net_moment_μB_per_formula_unit": 0.0, "site_moments_μB": {"Fe": [3.21, -3.21], "O": [0.05, -0.05], "S": [0.04, -0.04]}, "list_of_orders": [{"order": "the ground state's order (spins opposed in half of the Fe–Fe pairs at 3.09 Å, half at 4.08 Å and half at 8.09 Å)", "energy_meV_per_magnetic_atom": -76}, {"order": "spins opposed in half of the Fe–Fe pairs at 3.09 Å, all at 4.08 Å and half at 8.09 Å", "energy_meV_per_magnetic_atom": -60}, {"order": "parallel spins", "energy_meV_per_magnetic_atom": 0}, {"order": "spins opposed in none of the Fe–Fe pairs at 3.09 Å, none at 4.08 Å and all at 8.09 Å", "energy_meV_per_magnetic_atom": 3.0}]}, "structure": {"cell": {"a": 3.746, "b": 4.471, "c": 8.614, "beta": 96.86}, "sites": [["Sr", "2e", 0.1865, 0.25, 0.3108], ["Fe", "2e", 0.2647, 0.25, 0.9417], ["O", "2e", 0.7853, 0.25, 0.0307], ["S", "2e", 0.295, 0.25, 0.6641]], "relaxed_in": "r²SCAN", "starting_structure": "a calculated one from the Open Quantum Materials Database"}, "ground_state": {"method": "r²SCAN", "program": "dft", "energy_above_hull_meV_per_atom": 220}, "notes_on_the_results": {"notes": ["By their coarse meshes of k-points, the list's energies can be several meV off.", "The crystal's relaxation began in space group P4/nmm with 8 atoms in the primitive cell, and didn't keep that symmetry.", "The magnetic order is undecided, since the states that were compared may fill their orbitals differently. The values are for the one that ends lowest. Spins are opposed in all of the Fe–Fe pairs at 2.95 Å and in none at 3.23 Å. The spins form (100) layers 1.8 to 2.0 Å apart, two up and two down. The pairs that O bridges at over 140° are Fe–O–Fe at 4.47 Å (164°), all parallel.", "This is the lowest state found from 16 collinear starts. The list's distances and energies, per Fe, are from rougher runs with fewer k-points, on one structure from earlier in the search, far from the final one. With the two compared states relaxed and with the full k-points, this state lies 166 meV per Fe below parallel spins. The list leaves out further states, from +93 up. In the list, the states at −60, 0 and +3.0 are metals.", "This order ends lower than in the list, after a relaxation that strains the crystal by up to 12.2% and shifts atoms by up to 0.30 Å.", "A start with parallel spins that is relaxed from this order's structure ends 35 meV per Fe above it. So the larger difference holds a change of structure, and isn't only a coupling of the spins.", "This order drops a symmetry axis through the Fe ions, whose partly filled d level can then take a filling of its orbitals that parallel spins may have missed. So its difference from parallel spins may not be a coupling of the spins, and the order is in doubt.", "Without a U, the gap in r²SCAN of a compound with moments on an open d shell can be several times too narrow."]}}